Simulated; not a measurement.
{"formula": "Sr2RuAuN", "space_group": "P4/mmm", "property": "band gap", "method": {"name": "HSE06, without phonons or spin–orbit coupling, but for the values that name the coupling", "program": "dft", "known_error": "In our tests HSE06 closed several narrow gaps, of up to 0.3 eV, and an optical one of 0.75 eV. A zero can also be false where the real crystal has a lower symmetry."}, "notes": ["The calculation keeps the crystal's symmetry, so it could miss a gap that needs orbitals or charges to order, or atoms to pair."], "structure": {"cell": {"a": 5.397, "c": 3.776}, "sites": [["Sr", "2e", 0, 0.5, 0.5], ["Ru", "1a", 0, 0, 0], ["Au", "1c", 0.5, 0.5, 0], ["N", "1b", 0, 0, 0.5]], "relaxed_in": "r²SCAN", "starting_structure": "a calculated one from the Alexandria database"}, "values": {"band_gap_eV": 0.0, "band_gap_with_spin_orbit_eV": 0.0}, "ground_state": {"method": "r²SCAN", "program": "dft", "energy_above_hull_meV_per_atom": 42, "band_gap_eV": 0.0, "band_gap_with_spin_orbit_eV": 0.0, "magnetic_order": "none"}, "notes_on_the_results": {"notes": ["When HSE06 is made self-consistent with spin–orbit coupling, there is still no gap."]}, "run_times": {"this_property": ["HSE06 single point with band energies (5 atoms, 175 k-points, bands at 10 k-points): 16 s on 16 vCPUs (AMD EPYC).", "HSE06 single point (5 atoms, 175 k-points): 14 s on 16 vCPUs (AMD EPYC).", "r²SCAN+SOC single point with band energies (5 atoms, 216 k-points, with a search for the band edges over many further k-points): 8 s on 16 vCPUs (AMD EPYC).", "HSE06+SOC single point with band energies (5 atoms, 175 k-points, bands at 4 k-points): 82 s on 16 vCPUs (AMD EPYC).", "Together these used 32 vCPU-minutes."]}}